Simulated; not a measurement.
{"material": "amorphous Si₀.₈Sr₀.₂O₁.₈ on SiGe", "family": "amorphous insulators on silicon, germanium and other cubic channels", "design": {"channel": "SiGe", "host": "Si", "guest": "Sr", "share": 0.2, "nitrogen": 0}, "what": "one cell of amorphous Si₀.₈Sr₀.₂O₁.₈", "formula": "Sr8O72Si32", "method": "Quenched from the melt with the learned potential PET-MAD, which also gave the vibrations, and relaxed with its cell in r²SCAN (our DFT code). The gap with vibrations is from one snapshot, so its difference from the gap at rest is noisy. A gap is at Γ. It passes over one filled level for every 20 anions, and up to as many empty ones that are spread over fewer than ten atoms. The optical permittivity is from r²SCAN in VASP.", "check_against_measurements": {"summary": "This method failed its check, against internal photoemission from one group on 12 channels and photoemission from seven groups on silicon. Between channels, a change in the insulator's conduction edge over the channel's valence edge was 0.68 eV off (root mean square), where 0.5 was allowed and predicting no change gives 0.70. A change of insulator was 0.69 eV off for electrons, against 0.64, and 0.87 for holes, against 0.92. Without silica, both were about twice as far off as predicting no change. Against internal photoemission, the conduction edges of insulators other than silica lay 0.5 eV too low on silicon, on average, and 0.5 eV too high on germanium. Barriers for holes were 0.7 eV too high on average, and Al₂O₃'s and HfO₂'s on silicon 0.9 to 2.3 eV too high. Nine of the alloy channels weren't compared, SiGe among them. The channel's gap, which the barrier for electrons subtracts, is unchecked, as are the density, the permittivity and the bonds.", "properties": {}}, "caveats": ["By our own rule, a cell is partly crystallised if its cations' strongest Bragg peak is over half a perfect crystal's. Glassy ones have 0.15 to 0.4 of it, and some lie between.", "The hybrid's gaps of these glasses can miss those of real films by about 2 eV either way. Silica's is 9.9 eV against a measured 8.9 (Afanas'ev and Stesmans, 2000)."], "quench_ps": 13.8, "partly_crystallised": false, "density_g_cm3": 2.584, "optical_permittivity_zz": 2.221, "gap_ev": {"r2scan": 4.832, "hse06": 5.861, "dielectric_dependent_pbe0": 8.582, "dielectric_dependent_pbe0_with_vibrations": 8.279}, "cations": {"Si": {"anions_around": 4.0, "median_bond_angstrom": 1.625}, "Sr": {"anions_around": 6.625, "median_bond_angstrom": 2.593}}, "largest_force_left_ev_angstrom": 0.058, "structure_from_learned_potential": {"lattice_angstrom": [[12.102, 0.0, 0.0], [0.0, 12.102, 0.0], [0.0, 0.0, 12.102]], "sites_fractional": [["Sr", 0.1736, 0.8552, 0.1776], ["Si", 0.7537, 0.5387, 0.2348], ["O", 0.6086, 0.0468, 0.2944], ["Si", 0.7394, 0.5527, 0.6463], ["O", 0.3106, 0.287, 0.4979], ["O", 0.0947, 0.9877, 0.5302], ["Sr", 0.5357, 0.3931, 0.3859], ["Si", 0.6476, 0.7478, 0.3518], ["Sr", 0.3537, 0.9497, 0.6124], ["O", 0.5051, 0.6705, 0.8024], ["Si", 0.4073, 0.828, 0.3749], ["O", 0.0025, 0.0777, 0.9841], ["O", 0.3478, 0.708, 0.9385], ["O", 0.3681, 0.265, 0.0827], ["O", 0.3463, 0.0662, 0.1837], ["O", 0.3167, 0.7954, 0.4674], ["O", 0.8806, 0.6618, 0.8915], ["O", 0.9163, 0.6935, 0.3854], ["O", 0.2735, 0.8859, 0.7957], ["Sr", 0.1018, 0.7862, 0.4658], ["O", 0.5041, 0.8072, 0.6427], ["O", 0.6533, 0.9769, 0.0988], ["O", 0.9299, 0.4504, 0.9131], ["Si", 0.1338, 0.0471, 0.4192], ["O", 0.8813, 0.5705, 0.2153], ["Si", 0.2548, 0.496, 0.7805], ["O", 0.0584, 0.9785, 0.8026], ["O", 0.6588, 0.8415, 0.8044], ["O", 0.0201, 0.3256, 0.76], ["O", 0.4583, 0.9494, 0.4181], ["O", 0.7162, 0.0236, 0.6942], ["Si", 0.2685, 0.8128, 0.9163], ["Sr", 0.9278, 0.9656, 0.6206], ["Si", 0.0507, 0.1845, 0.0559], ["O", 0.8178, 0.0256, 0.2278], ["O", 0.0769, 0.1704, 0.4004], ["Si", 0.585, 0.7529, 0.7296], ["Si", 0.7897, 0.3165, 0.3651], ["O", 0.7753, 0.2305, 0.2655], ["Si", 0.3141, 0.4097, 0.5522], ["Si", 0.8357, 0.5426, 0.8753], ["Sr", 0.4472, 0.9324, 0.106], ["O", 0.6683, 0.6605, 0.6769], ["O", 0.2369, 0.4955, 0.4782], ["O", 0.4607, 0.1685, 0.4056], ["O", 0.6782, 0.8441, 0.2618], ["Si", 0.1366, 0.8694, 0.7821], ["O", 0.0444, 0.5118, 0.3519], ["O", 0.518, 0.7454, 0.3842], ["Si", 0.5025, 0.2821, 0.0951], ["Si", 0.0164, 0.2603, 0.4758], ["O", 0.1022, 0.8184, 0.6692], ["O", 0.1156, 0.9635, 0.3208], ["O", 0.266, 0.0818, 0.4417], ["Si", 0.6953, 0.9706, 0.2275], ["Si", 0.2947, 0.1833, 0.1631], ["O", 0.1482, 0.4591, 0.8591], ["Si", 0.1003, 0.4975, 0.4746], ["Si", 0.62, 0.4884, 0.0109], ["O", 0.7717, 0.1542, 0.0588], ["Si", 0.9837, 0.6184, 0.2928], ["O", 0.6774, 0.6304, 0.2961], ["O", 0.9791, 0.1916, 0.5875], ["O", 0.3669, 0.5046, 0.8584], ["O", 0.7079, 0.2938, 0.4712], ["O", 0.4337, 0.4636, 0.5387], ["O", 0.9177, 0.1385, 0.7851], ["O", 0.7128, 0.5011, 0.9154], ["O", 0.2816, 0.8943, 0.0157], ["O", 0.2339, 0.614, 0.7275], ["Si", 0.0395, 0.3831, 0.8803], ["Si", 0.9565, 0.0387, 0.866], ["O", 0.6655, 0.4415, 0.6225], ["O", 0.623, 0.2232, 0.6545], ["O", 0.6873, 0.5072, 0.1252], ["O", 0.6226, 0.0632, 0.5076], ["O", 0.9118, 0.3089, 0.4097], ["Si", 0.935, 0.2433, 0.7032], ["O", 0.1702, 0.1701, 0.1088], ["Si", 0.4348, 0.6127, 0.8994], ["Si", 0.3266, 0.1947, 0.4032], ["O", 0.5503, 0.16, 0.0495], ["Si", 0.6591, 0.091, 0.0236], ["O", 0.8497, 0.9547, 0.8539], ["Si", 0.8388, 0.7056, 0.4941], ["O", 0.0602, 0.596, 0.5495], ["O", 0.9604, 0.192, 0.156], ["O", 0.135, 0.7852, 0.891], ["O", 0.5582, 0.3701, 0.0072], ["Si", 0.8361, 0.1513, 0.1777], ["O", 0.0549, 0.2893, 0.974], ["O", 0.5222, 0.5813, 0.9965], ["Si", 0.7181, 0.9609, 0.8143], ["O", 0.0784, 0.3694, 0.5162], ["O", 0.5355, 0.314, 0.2164], ["O", 0.2858, 0.2444, 0.2863], ["O", 0.7249, 0.7698, 0.457], ["Sr", 0.0223, 0.6457, 0.7366], ["O", 0.8211, 0.3013, 0.6699], ["O", 0.9002, 0.7786, 0.5834], ["Si", 0.6052, 0.0893, 0.6402], ["O", 0.8311, 0.5233, 0.7381], ["O", 0.0726, 0.7005, 0.2448], ["Si", 0.7049, 0.3147, 0.6071], ["O", 0.3648, 0.829, 0.2515], ["O", 0.7464, 0.4349, 0.3218], ["O", 0.4916, 0.0543, 0.6886], ["Sr", 0.3822, 0.6517, 0.5926], ["O", 0.2745, 0.4037, 0.6821], ["O", 0.8027, 0.5809, 0.5319], ["Si", 0.5362, 0.0569, 0.4061], ["O", 0.6571, 0.0436, 0.8999]]}, "structure_after_r2scan": {"lattice_angstrom": [[11.754, -0.078, -0.175], [-0.078, 12.015, 0.034], [-0.175, 0.034, 12.526]], "sites_fractional": [["Sr", 0.1632, 0.8953, 0.1917], ["Si", 0.7587, 0.5363, 0.241], ["O", 0.6376, 0.012, 0.3197], ["Si", 0.7291, 0.5549, 0.6498], ["O", 0.3579, 0.2861, 0.478], ["O", 0.1299, 0.0074, 0.5459], ["Sr", 0.5376, 0.4344, 0.3755], ["Si", 0.6478, 0.7339, 0.3549], ["Sr", 0.3374, 0.9441, 0.6171], ["O", 0.5309, 0.6758, 0.8354], ["Si", 0.4086, 0.8347, 0.378], ["O", 0.0087, 0.0921, 0.9804], ["O", 0.3363, 0.6727, 0.9263], ["O", 0.3803, 0.2682, 0.083], ["O", 0.293, 0.0649, 0.1428], ["O", 0.3104, 0.7967, 0.4582], ["O", 0.8544, 0.6807, 0.8376], ["O", 0.9038, 0.6844, 0.3953], ["O", 0.2743, 0.8803, 0.8335], ["Sr", 0.0972, 0.8102, 0.4561], ["O", 0.4662, 0.7884, 0.6636], ["O", 0.6481, 0.9588, 0.1158], ["O", 0.9613, 0.5011, 0.8891], ["Si", 0.1495, 0.0677, 0.433], ["O", 0.8784, 0.5936, 0.2132], ["Si", 0.2619, 0.4676, 0.7679], ["O", 0.0525, 0.9688, 0.8176], ["O", 0.6553, 0.851, 0.7816], ["O", 0.996, 0.3455, 0.7567], ["O", 0.4758, 0.9373, 0.4428], ["O", 0.7017, 0.0587, 0.721], ["Si", 0.2566, 0.7799, 0.9304], ["Sr", 0.9551, 0.9848, 0.6274], ["Si", 0.0388, 0.207, 0.0495], ["O", 0.8328, 0.0097, 0.2238], ["O", 0.1125, 0.2003, 0.4288], ["Si", 0.5725, 0.7486, 0.7336], ["Si", 0.7857, 0.2976, 0.3538], ["O", 0.7654, 0.2139, 0.2548], ["Si", 0.3276, 0.4007, 0.5398], ["Si", 0.8319, 0.5556, 0.8643], ["Sr", 0.4292, 0.9404, 0.1001], ["O", 0.6441, 0.6557, 0.6675], ["O", 0.2314, 0.4617, 0.4617], ["O", 0.4868, 0.1503, 0.3814], ["O", 0.7032, 0.8158, 0.2641], ["Si", 0.1386, 0.864, 0.7968], ["O", 0.045, 0.5239, 0.3437], ["O", 0.5121, 0.7401, 0.3672], ["Si", 0.5176, 0.2775, 0.1085], ["Si", 0.0152, 0.2685, 0.4844], ["O", 0.1213, 0.8294, 0.6763], ["O", 0.0953, 0.9909, 0.342], ["O", 0.2888, 0.0805, 0.4282], ["Si", 0.7096, 0.9463, 0.2347], ["Si", 0.287, 0.196, 0.1498], ["O", 0.1749, 0.4122, 0.8564], ["Si", 0.101, 0.5054, 0.4634], ["Si", 0.6314, 0.4799, 0.0217], ["O", 0.7744, 0.1316, 0.0577], ["Si", 0.98, 0.6356, 0.2982], ["O", 0.6751, 0.6064, 0.3199], ["O", 0.9929, 0.199, 0.5959], ["O", 0.3883, 0.4913, 0.8257], ["O", 0.6946, 0.2925, 0.4507], ["O", 0.434, 0.4835, 0.5326], ["O", 0.9272, 0.1411, 0.7798], ["O", 0.7384, 0.5083, 0.9483], ["O", 0.2684, 0.8354, 0.0427], ["O", 0.2118, 0.5822, 0.7273], ["Si", 0.0393, 0.3936, 0.8723], ["Si", 0.9544, 0.045, 0.8697], ["O", 0.6713, 0.4513, 0.5809], ["O", 0.5997, 0.2422, 0.6342], ["O", 0.6769, 0.5138, 0.1404], ["O", 0.6369, 0.065, 0.5237], ["O", 0.9042, 0.2607, 0.4071], ["Si", 0.9287, 0.2477, 0.6986], ["O", 0.1635, 0.23, 0.0965], ["Si", 0.4419, 0.5954, 0.894], ["Si", 0.3555, 0.1901, 0.3872], ["O", 0.5516, 0.1452, 0.0771], ["Si", 0.6534, 0.0702, 0.0369], ["O", 0.8374, 0.9709, 0.8664], ["Si", 0.8403, 0.7172, 0.5026], ["O", 0.0988, 0.6179, 0.5293], ["O", 0.9595, 0.193, 0.1538], ["O", 0.122, 0.7617, 0.8846], ["O", 0.5901, 0.3504, 0.0205], ["Si", 0.8375, 0.138, 0.1759], ["O", 0.0096, 0.3073, 0.9676], ["O", 0.5165, 0.5507, 0.996], ["Si", 0.7034, 0.9706, 0.8199], ["O", 0.0348, 0.3968, 0.5158], ["O", 0.5438, 0.3211, 0.225], ["O", 0.3026, 0.2368, 0.2755], ["O", 0.7128, 0.7584, 0.4673], ["Sr", 0.017, 0.6479, 0.7117], ["O", 0.8111, 0.2879, 0.6452], ["O", 0.9129, 0.8099, 0.5632], ["Si", 0.595, 0.1051, 0.6428], ["O", 0.7849, 0.4939, 0.7527], ["O", 0.064, 0.7323, 0.2652], ["Si", 0.695, 0.3184, 0.581], ["O", 0.3649, 0.8665, 0.2616], ["O", 0.7795, 0.424, 0.3113], ["O", 0.476, 0.0635, 0.6771], ["Sr", 0.3343, 0.6495, 0.587], ["O", 0.2827, 0.3857, 0.6628], ["O", 0.832, 0.6053, 0.5778], ["Si", 0.5582, 0.0421, 0.4183], ["O", 0.6312, 0.0209, 0.9187]]}, "run_times": ["r²SCAN and HSE06 on the channel's crystal in our DFT code (8 atoms): 40 s on 16 vCPUs (AMD EPYC).", "melt, quench and vibrations of the glass with PET-MAD, 6 runs (112 atoms): 2,653 to 2,902 s each on 4 vCPUs (AMD EPYC).", "r²SCAN relaxation of the glass in our DFT code, 6 runs (112 atoms): 242 to 534 s each on 16 vCPUs (AMD EPYC, Intel Xeon).", "levels of the glass in our DFT code, once with HSE06 and twice with dielectric-dependent PBE0, 6 runs (112 atoms): 227 to 497 s each on 16 vCPUs (AMD EPYC, Intel Xeon).", "melt and quench of the insulator on the channel with PET-MAD, 10 runs (230 atoms): 450 to 1,558 s each on 16 vCPUs (AMD EPYC, Intel Xeon).", "r²SCAN relaxation of the stack in our DFT code, 10 runs (230 atoms): 196 to 459 s each on 16 vCPUs (AMD EPYC, Intel Xeon)."]}